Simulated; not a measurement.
{"formula": "ZrVNi", "space_group": "Imma", "property": "plasma frequency and Fermi velocity", "method": {"name": "r²SCAN", "program": "The DFT code and BoltzTraP2 26.3.1", "known_error": "In our tests on 28 metals, its plasma frequencies missed the measured ones by 13% in the median and were mostly too high, most of all in the magnets Fe and FeSn, at 1.7 and 2.6 times the measured."}, "notes": ["BoltzTraP2 interpolated the bands from 200 irreducible k-points. The sums over the Fermi surface are at 300 K, without spin–orbit coupling. The plasma frequency is Drude's, unscreened. All electrons are taken to have one mean free path λ, which isn't calculated. Correlations that make electrons heavier are left out.", "These are the figures of the magnetic order that is given, and can change much with that order.", "The remaining notes are on the crystal's structure and ground state.", "r²SCAN can give a metal moments that are too large, or that the real one lacks, and can choose the wrong order."], "caution": "The crystal's structure or ground state is in some doubt; see the notes after the results.", "structure": {"cell": {"a": 4.852, "b": 5.155, "c": 7.328}, "sites": [["Zr", "4e", 0, 0.25, 0.6209], ["V", "4c", 0.25, 0.25, 0.25], ["Ni", "4a", 0, 0, 0]], "relaxed_in": "r²SCAN", "starting_structure": "a calculated one from the Alexandria database"}, "values": {"plasma_frequency_eV": 2.9, "rms_fermi_velocity_1e5_m_per_s": 2.02, "resistivity_times_mean_free_path_1e-16_ohm_m2": 12.8, "lowest_plasma_frequency_eV": 2.62, "highest_plasma_frequency_eV": 3.3, "resistivity_times_mean_free_path_along_best_axis_1e-16_ohm_m2": 10.6, "resistivity_times_mean_free_path_along_worst_axis_1e-16_ohm_m2": 15.4, "spin_polarisation_of_current_percent": -1}, "ground_state": {"method": "r²SCAN", "program": "dft", "energy_above_hull_meV_per_atom": 99, "magnetic_order": "ferrimagnetic", "kind_of_order_is_decided_in_this_method": false}, "notes_on_the_results": {"notes": ["The plasma frequency is 3.30 eV along b, 2.75 along a and 2.62 along c, with a root mean square of 2.90.", "The resistivity times λ is 10.6 × 10⁻¹⁶ Ω m² along b, 13.4 along a and 15.4 along c, with a harmonic mean of 12.8.", "The mean plasma frequency is 2.04 eV for the majority spin and 2.07 eV for the minority spin, which add in squares. In these sums the two spins have 0.71 and 0.49 states per eV and atom, with root-mean-square velocities of 1.85 and 2.26 × 10⁵ m/s. With one relaxation time, the current's spin polarisation is 1%, in favour of the minority spin.", "The remaining notes are on the crystal's structure and ground state.", "Another structure of this formula, one from the Materials Project in space group Amm2, lies 22 meV per atom below the crystal.", "The magnetic order is undecided, since the lowest states are too close to rank with confidence.", "In its magnetic order, a distortion shifts atoms by up to 0.02 Å, which is averaged out in the structure that is given."]}, "run_times": {"this_property": ["r²SCAN single point with band energies, 3 runs (12 atoms, 512 k-points, spin-polarised): from 51 s (bands at 84 k-points) to 84 s (bands at 200 k-points) on 16 vCPUs (Intel Xeon), summing to 3.5 min.", "BoltzTraP2, band interpolation and Boltzmann transport, 2 runs (12 atoms): 6 s (20 bands, 84 irreducible k-points) and 7 s (22 bands, 200 irreducible k-points) on 4 vCPUs (AMD EPYC).", "Together these used 56 vCPU-minutes."]}}